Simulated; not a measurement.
{"formula": "Cu3Al", "space_group": "Pmmn", "property": "Bader charges", "method": {"name": "r²SCAN, with Bader's analysis of the density", "program": "our DFT code", "known_error": "In our tests on over 100 crystals, our DFT code's and VASP's mean charges of an element differed by 0.01 e in the median, and by about 0.3 e at most, in perchlorates, where our DFT code's match a calculation with all the electrons."}, "notes": ["A Bader charge is not an oxidation state: in a salt it's usually smaller, and in an alloy it also counts how the atoms share the space.", "Our own script averages the atoms' charges, and gives any maximum of the density on a bond between two like atoms of a non-metal or metalloid to those atoms.", "Electrons between the atoms, as in an electride, count as an atom's unless the density has a maximum there."], "values": {"mean_charges_e": {"Cu": -0.55, "Al": 1.64}, "mean_basin_volumes_Å3": {"Cu": 13.7, "Al": 7.1}}, "structure": {"origin_choice": 2, "cell": {"a": 4.191, "b": 5.131, "c": 4.48}, "sites": [["Cu", "2a", 0.25, 0.25, 0.1666], ["Cu", "4e", 0.25, 0.0009, 0.6633], ["Al", "2b", 0.25, 0.75, 0.1639]], "relaxed_in": "r²SCAN", "starting_structure": "a calculated one from the Materials Project"}, "ground_state": {"method": "r²SCAN", "program": "our DFT code", "energy_above_hull_meV_per_atom": 0, "magnetic_order": "none"}, "run_times": {"this_property": ["Our DFT code, r²SCAN single point with Bader charges (8 atoms, 896 k-points): 23 s on 4 vCPUs (AMD EPYC)."]}}